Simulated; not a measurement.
{"series": "ZrO2 with 2n Gd on cation sites, n Si on cation sites and n anion vacancies, in a cell of 32 formula units, stress-free", "what_changes": "the number n", "about": "These values are gathered from the members' own records, and the series may have further members that aren't given here. A pair of members is compared in the methods that have both. The methods disagree on it if two put it in opposite orders, each by more than any stated margin, and it's otherwise too close to tell if one is within that margin. Signs are counted likewise. A percentage is null where the mean size is within the margin. Agreement between methods doesn't show that they're right.", "quantities": [{"quantity": "the monoclinic (P2₁/c) phase's energy over the polar phase's, in meV per formula unit", "methods_and_checks": ["DFT, from structures that the learned potential PET-MAD proposed. Each semilocal functional has its own relaxations, and any other method is a single point on those of r²SCAN+rVV10. The nearest checks against measurements follow, for r²SCAN+rVV10. The tetragonal phase's energy over the monoclinic's at 0 K, against the heats of that change in hot HfO2 and ZrO2: 28% too high on 2 values (mark 30%); the change is 98% off. This missed our marks. Whether the dopants with which one lab found a high remanent polarisation (Y, La, Sr, Ba, Nd, Sm and Er) favour polar over monoclinic HfO2, at 6.25%, more than those with a low one (Al, Ga, In, Mg, Co and Ni): 42 of 42 pairs go the right way. This met our marks. The order within either group wasn't tested. Which way HfO2's phases move with more Y, Sr, Ba, Mg or Ce, against experiment: 5 of 6 go the right way. This met our marks. The wrong one is Mg's."], "members": [{"member": "n = 0 (Zr32O64)", "r²SCAN+rVV10": -34.2, "r²SCAN": -50.4, "PBEsol": -52.7, "LDA": -39.5, "HSE06": -62.7, "RPA@r²SCAN": -39.3}, {"member": "n = 1 (Zr29Gd2SiO63)", "r²SCAN+rVV10": -18.5, "r²SCAN": -36.0, "PBEsol": -36.7, "LDA": -21.2, "HSE06": -51.3}, {"member": "n = 2 (Zr26Gd4Si2O62)", "note": "Its own record lists a doubt. The cell that is listed as the polar phase is strongly distorted, and lies 25% of the way to the tetragonal phase.", "r²SCAN": -6.8, "PBEsol": -6.2, "LDA": 10.5, "HSE06": -20.4}]}, {"quantity": "the tetragonal (P4₂/nmc) phase's energy over the polar phase's, in meV per formula unit", "methods_and_checks": ["DFT, from structures that the learned potential PET-MAD proposed. Each semilocal functional has its own relaxations, and any other method is a single point on those of r²SCAN+rVV10. The nearest checks against measurements follow, for r²SCAN+rVV10. The tetragonal phase's energy over the monoclinic's at 0 K, against the heats of that change in hot HfO2 and ZrO2: 28% too high on 2 values (mark 30%); the change is 98% off. This missed our marks. Whether the dopants with which one lab found a high remanent polarisation (Y, La, Sr, Ba, Nd, Sm and Er) favour polar over monoclinic HfO2, at 6.25%, more than those with a low one (Al, Ga, In, Mg, Co and Ni): 42 of 42 pairs go the right way. This met our marks. The order within either group wasn't tested. Which way HfO2's phases move with more Y, Sr, Ba, Mg or Ce, against experiment: 5 of 6 go the right way. This met our marks. The wrong one is Mg's."], "members": [{"member": "n = 0 (Zr32O64)", "r²SCAN+rVV10": 26.8, "r²SCAN": 30.4, "PBEsol": 26.0, "LDA": 10.1, "HSE06": 31.7, "RPA@r²SCAN": 24.3}, {"member": "n = 1 (Zr29Gd2SiO63)", "r²SCAN+rVV10": -35.5, "r²SCAN": -28.6, "PBEsol": -33.6, "LDA": -51.5, "HSE06": -27.2}, {"member": "n = 2 (Zr26Gd4Si2O62)", "note": "Its own record lists a doubt. The cell that is listed as the polar phase is strongly distorted, and lies 25% of the way to the tetragonal phase. The cell that is listed as tetragonal is so only on average. It has distorted with the cell's own period, and only 62% of the Hf and Zr that could have eight bonds keep them. An undistorted tetragonal phase would lie higher.", "r²SCAN": -61.4, "PBEsol": -60.9, "LDA": -75.3, "HSE06": -58.4}]}, {"quantity": "the polar phase's gap, in eV", "methods_and_checks": ["DFT, from structures that the learned potential PET-MAD proposed. Each semilocal functional has its own relaxations, and any other method is a single point on those of r²SCAN+rVV10. The gap counts a defect's level. The nearest checks against measurements follow. The HSE06 gap, against a film of Hf0.5Zr0.5O2: 6% too high on 1 value (mark 10%). This met our marks."], "members": [{"member": "n = 0 (Zr32O64)", "r²SCAN+rVV10": 4.4, "r²SCAN": 4.4, "PBEsol": 3.87, "LDA": 3.9, "HSE06": 5.52, "G₀W₀@r²SCAN": 5.76}, {"member": "n = 1 (Zr29Gd2SiO63)", "r²SCAN+rVV10": 4.12, "r²SCAN": 4.14, "PBEsol": 3.64, "LDA": 3.65, "HSE06": 5.22}, {"member": "n = 2 (Zr26Gd4Si2O62)", "note": "Its own record lists a doubt. The cell that is listed as the polar phase is strongly distorted, and lies 25% of the way to the tetragonal phase.", "r²SCAN+rVV10": 4.26, "r²SCAN": 4.26, "PBEsol": 3.78, "LDA": 3.8, "HSE06": 5.37}], "agreement": {"margin": 0.03, "all methods": {"on_each_member's_sign": {"agree": 3, "disagree": 0}, "on_each_pair's_order": {"agree": 3, "disagree": 0}}, "r²SCAN against r²SCAN+rVV10": {"on_each_member's_sign": {"agree": 3, "disagree": 0}, "on_each_pair's_order": {"agree": 3, "disagree": 0}, "mean_difference": 0.00667, "mean_absolute_difference_as_percent_of_the_mean_size": 0.2, "mean_absolute_difference_in_changes_between_members_as_percent_of_their_mean_size": 7.1}, "PBEsol against r²SCAN+rVV10": {"on_each_member's_sign": {"agree": 3, "disagree": 0}, "on_each_pair's_order": {"agree": 3, "disagree": 0}, "mean_difference": -0.497, "mean_absolute_difference_as_percent_of_the_mean_size": 11.7, "mean_absolute_difference_in_changes_between_members_as_percent_of_their_mean_size": 17.9}, "LDA against r²SCAN+rVV10": {"on_each_member's_sign": {"agree": 3, "disagree": 0}, "on_each_pair's_order": {"agree": 3, "disagree": 0}, "mean_difference": -0.477, "mean_absolute_difference_as_percent_of_the_mean_size": 11.2, "mean_absolute_difference_in_changes_between_members_as_percent_of_their_mean_size": 14.3}, "HSE06 against r²SCAN+rVV10": {"on_each_member's_sign": {"agree": 3, "disagree": 0}, "on_each_pair's_order": {"agree": 3, "disagree": 0}, "mean_difference": 1.11, "mean_absolute_difference_as_percent_of_the_mean_size": 26.1, "mean_absolute_difference_in_changes_between_members_as_percent_of_their_mean_size": 7.1}}}, {"quantity": "the barrier to uniform reversal by the tetragonal structure, in meV per formula unit", "methods_and_checks": ["DFT, from structures that the learned potential PET-MAD proposed. Each semilocal functional has its own relaxations, and any other method is a single point on those of r²SCAN+rVV10. A barrier is its top over the starting state, so it leaves out the larger climb from any lower structure on the way. Barriers have no measured values. The nearest checks against measurements follow, for r²SCAN+rVV10. The steepest slope of a uniform reversal's energy against its polarisation, on the route where it's least, against the coercive fields along c of (111) HfO2 films with Ce, Y or Zr: 7.7 times as large on 5 values (mark 50%). This missed our marks. Films switch by nuclei and moving walls."], "members": [{"member": "n = 0 (Zr32O64)", "r²SCAN+rVV10": 42.2, "r²SCAN": 40.8, "PBEsol": 41.5, "LDA": 39.0, "HSE06": 41.1, "RPA@r²SCAN": 45.6}, {"member": "n = 1 (Zr29Gd2SiO63)", "r²SCAN+rVV10": 37.2, "r²SCAN": 37.4, "PBEsol": 33.8, "LDA": 30.9, "HSE06": 37.0}, {"member": "n = 2 (Zr26Gd4Si2O62)", "note": "No value, as the reversed state relaxed to a structure nearer to the tetragonal phase."}], "agreement": {"margin": 2.0, "all methods": {"on_each_member's_sign": {"agree": 2, "disagree": 0}, "on_each_pair's_order": {"agree": 1, "disagree": 0}}, "r²SCAN against r²SCAN+rVV10": {"on_each_member's_sign": {"agree": 2, "disagree": 0}, "on_each_pair's_order": {"agree": 1, "disagree": 0}, "mean_difference": -0.6, "mean_absolute_difference_as_percent_of_the_mean_size": 2.0, "mean_absolute_difference_in_changes_between_members_as_percent_of_their_mean_size": 32.0}, "PBEsol against r²SCAN+rVV10": {"on_each_member's_sign": {"agree": 2, "disagree": 0}, "on_each_pair's_order": {"agree": 1, "disagree": 0}, "mean_difference": -2.05, "mean_absolute_difference_as_percent_of_the_mean_size": 5.2, "mean_absolute_difference_in_changes_between_members_as_percent_of_their_mean_size": 54.0}, "LDA against r²SCAN+rVV10": {"on_each_member's_sign": {"agree": 2, "disagree": 0}, "on_each_pair's_order": {"agree": 1, "disagree": 0}, "mean_difference": -4.75, "mean_absolute_difference_as_percent_of_the_mean_size": 12.0, "mean_absolute_difference_in_changes_between_members_as_percent_of_their_mean_size": 62.0}, "HSE06 against r²SCAN+rVV10": {"on_each_member's_sign": {"agree": 2, "disagree": 0}, "on_each_pair's_order": {"agree": 1, "disagree": 0}, "mean_difference": -0.65, "mean_absolute_difference_as_percent_of_the_mean_size": 1.6, "mean_absolute_difference_in_changes_between_members_as_percent_of_their_mean_size": 18.0}}}, {"quantity": "the barrier to uniform reversal across the cation planes, in meV per formula unit", "methods_and_checks": ["DFT, from structures that the learned potential PET-MAD proposed. Each semilocal functional has its own relaxations, and any other method is a single point on those of r²SCAN+rVV10. A barrier is its top over the starting state, so it leaves out the larger climb from any lower structure on the way. Barriers have no measured values. The nearest checks against measurements follow, for r²SCAN+rVV10. The steepest slope of a uniform reversal's energy against its polarisation, on the route where it's least, against the coercive fields along c of (111) HfO2 films with Ce, Y or Zr: 7.7 times as large on 5 values (mark 50%). This missed our marks. Films switch by nuclei and moving walls."], "members": [{"member": "n = 0 (Zr32O64)", "r²SCAN+rVV10": 129.1, "r²SCAN": 142.4, "PBEsol": 134.8, "LDA": 130.7, "HSE06": 163.8, "RPA@r²SCAN": 144.0}, {"member": "n = 1 (Zr29Gd2SiO63)", "r²SCAN+rVV10": 122.1, "r²SCAN": 134.5, "PBEsol": 120.8, "LDA": 117.0, "HSE06": 152.8}, {"member": "n = 2 (Zr26Gd4Si2O62)", "note": "Its own record lists a doubt. The cell that is listed as the polar phase is strongly distorted, and lies 25% of the way to the tetragonal phase. In r²SCAN, the reversed state of the route across the cation planes distorted past our own limits for counting it as that phase, or changed its variant. In PBEsol, the reversed state of the route across the cation planes relaxed to a structure nearer to the tetragonal phase.", "LDA": 169.9, "HSE06": 195.1}]}, {"quantity": "the barrier on the lowest free path found, in meV per formula unit", "methods_and_checks": ["DFT, from structures that the learned potential PET-MAD proposed. Each semilocal functional has its own relaxations, and any other method is a single point on those of r²SCAN+rVV10. A barrier is its top over the starting state, so it leaves out the larger climb from any lower structure on the way. On a free path the rows of atoms needn't reverse in step, so its barrier depends on the cell's size. The main method is r²SCAN+rVV10. The other methods have only the saddle that is highest in the main one. Barriers have no measured values. The nearest checks against measurements follow, for r²SCAN+rVV10. The steepest slope of a uniform reversal's energy against its polarisation, on the route where it's least, against the coercive fields along c of (111) HfO2 films with Ce, Y or Zr: 7.7 times as large on 5 values (mark 50%). This missed our marks. Films switch by nuclei and moving walls."], "members": [{"member": "n = 0 (Zr32O64)", "note": "Its rows are in step at its top.", "r²SCAN+rVV10": 42.2, "r²SCAN": 40.8, "PBEsol": 41.6, "LDA": 38.3, "HSE06": 40.9}, {"member": "n = 1 (Zr29Gd2SiO63)", "note": "Its rows are in step at its top. Not every route had a reversed state to search towards.", "r²SCAN+rVV10": 35.9, "r²SCAN": 36.0, "PBEsol": 31.2, "LDA": 30.1, "HSE06": 35.1}, {"member": "n = 2 (Zr26Gd4Si2O62)", "note": "Not every route had a reversed state to search towards. Its own record lists a doubt. The cell that is listed as the polar phase is strongly distorted, and lies 25% of the way to the tetragonal phase. ", "r²SCAN": 73.0, "PBEsol": 68.3, "LDA": 73.2, "HSE06": 79.1}]}, {"quantity": "the polarisation that reverses by the tetragonal structure, in μC/cm²", "methods_and_checks": ["DFT, from structures that the learned potential PET-MAD proposed. Each semilocal functional has its own relaxations, and any other method is a single point on those of r²SCAN+rVV10. The nearest checks against measurements follow, for r²SCAN+rVV10. The polarisation by the tetragonal route, against spontaneous ones inferred from Y-doped HfO2 films: 12% off on 3 values (mark 20%). This met our marks. That polarisation, against √3 times the remanent one of (111) HfO2 films with Ce, Y or Zr: 2.1 times as large on 5 values (mark 20%); the changes are 46% off; 2 of 2 go the right way. This missed our marks. A remanent value counts only the part of a film that is polar and switches."], "members": [{"member": "n = 0 (Zr32O64)", "r²SCAN+rVV10": 53.7, "r²SCAN": 51.7, "PBEsol": 54.5, "LDA": 56.4}, {"member": "n = 1 (Zr29Gd2SiO63)", "r²SCAN+rVV10": 41.3, "r²SCAN": 40.1, "PBEsol": 43.0, "LDA": 43.5}, {"member": "n = 2 (Zr26Gd4Si2O62)", "note": "No value, as the reversed state relaxed to a structure nearer to the tetragonal phase."}], "agreement": {"margin": 0.3, "all methods": {"on_each_member's_sign": {"agree": 2, "disagree": 0}, "on_each_pair's_order": {"agree": 1, "disagree": 0}}, "r²SCAN against r²SCAN+rVV10": {"on_each_member's_sign": {"agree": 2, "disagree": 0}, "on_each_pair's_order": {"agree": 1, "disagree": 0}, "mean_difference": -1.6, "mean_absolute_difference_as_percent_of_the_mean_size": 3.4, "mean_absolute_difference_in_changes_between_members_as_percent_of_their_mean_size": 6.5}, "PBEsol against r²SCAN+rVV10": {"on_each_member's_sign": {"agree": 2, "disagree": 0}, "on_each_pair's_order": {"agree": 1, "disagree": 0}, "mean_difference": 1.25, "mean_absolute_difference_as_percent_of_the_mean_size": 2.6, "mean_absolute_difference_in_changes_between_members_as_percent_of_their_mean_size": 7.3}, "LDA against r²SCAN+rVV10": {"on_each_member's_sign": {"agree": 2, "disagree": 0}, "on_each_pair's_order": {"agree": 1, "disagree": 0}, "mean_difference": 2.45, "mean_absolute_difference_as_percent_of_the_mean_size": 5.2, "mean_absolute_difference_in_changes_between_members_as_percent_of_their_mean_size": 4.0}}}, {"quantity": "the polarisation that reverses across the cation planes, in μC/cm²", "methods_and_checks": ["DFT, from structures that the learned potential PET-MAD proposed. Each semilocal functional has its own relaxations, and any other method is a single point on those of r²SCAN+rVV10. The nearest checks against measurements follow, for r²SCAN+rVV10. The polarisation by the tetragonal route, against spontaneous ones inferred from Y-doped HfO2 films: 12% off on 3 values (mark 20%). This met our marks. That polarisation, against √3 times the remanent one of (111) HfO2 films with Ce, Y or Zr: 2.1 times as large on 5 values (mark 20%); the changes are 46% off; 2 of 2 go the right way. This missed our marks. A remanent value counts only the part of a film that is polar and switches."], "members": [{"member": "n = 0 (Zr32O64)", "r²SCAN+rVV10": 66.5, "r²SCAN": 67.8, "PBEsol": 66.2, "LDA": 66.1}, {"member": "n = 1 (Zr29Gd2SiO63)", "r²SCAN+rVV10": 71.8, "r²SCAN": 72.4, "PBEsol": 71.1, "LDA": 72.1}, {"member": "n = 2 (Zr26Gd4Si2O62)", "note": "Its own record lists a doubt. The cell that is listed as the polar phase is strongly distorted, and lies 25% of the way to the tetragonal phase. In r²SCAN, the reversed state of the route across the cation planes distorted past our own limits for counting it as that phase, or changed its variant. In PBEsol, the reversed state of the route across the cation planes relaxed to a structure nearer to the tetragonal phase.", "LDA": 77.6}]}]}